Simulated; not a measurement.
{"material": "PtGe on InAlP₂(001)", "family": "semiconductors under one contact", "design": {"semiconductor": "InAlP2", "face": "(001)", "contact": "PtGe"}, "name": "PtGe on InAlP₂(001)", "semiconductor": "InAlP2", "semiconductor_face": "(001)", "contact": "PtGe", "contact_structure": "MnP type", "contact_space_group": "Pnma", "spin": "none, so any magnetic order is left out", "terminating_element": null, "segregated_element": null, "method": "Periodic cells of alternating semiconductor and contact, each with two interfaces and its own orientation of the contact, which takes the strain. The learned potential PET-MAD chose each cell's endings and arrangement. Our DFT code then relaxed all but the semiconductor's middle in r²SCAN (PAW, 480 eV). A barrier joins r²SCAN's Fermi level to the bulk's HSE06 band edges through the electrostatic potential in that middle, with spin–orbit coupling in the valence edge. It and the interface energy are means of the cell's two interfaces. The interface energy is against the bulk semiconductor and the strained contact, whose strain energy is the learned potential's, at the chemical potentials given, which are in the middle of any range that is left free, and against the pure element for any added atoms. That with no reservoir has each cell at the potentials that favour it least, of those that the two crystals allow with the difference between the two mixed elements held as given. A relaxation has settled once its forces are under 0.12 eV/Å and the next step promises under 0.03 eV, or once they are under 0.35 eV/Å and two steps have gained under 0.03 eV.", "check_against_measurements": {"summary": "The calculated electron barriers were compared with 84 published values, for cleanly laid metals and a few silicides on 16 semiconductors, and their difference between two semiconductors under one contact was 0.42 eV off (root mean square), or 0.38 eV without two partly finished cases. Diamond, SiC, GaN and ZnO were then set aside, as their barriers had been 0.6 to 1.2 eV off in separate checks of changing the contact, and on the other eleven it was 0.30 eV off, against 0.58 eV for predicting none, with barriers that were 0.16 eV too low on average, and nearly 0.4 eV on ZnS, ZnTe and CdTe. The difference between two contacts on one III–V crystal was worse than predicting none, and so was that between two nitrides or other such compounds on Si or Ge. On Ge, counting a later comparison, six of the seven contacts that were calculated under 0.35 eV measure 0.49 to 0.60. The ordered alloys, InAs, GaSb, AlSb, AlP, BP, BAs, BeTe, CdSe, the polar faces of CdS, compound contacts on any of these but Si and Ge, hole barriers, interface energies and the effect of changing the face are unchecked.", "properties": {"electron barrier": {"bar": "missed, with an error in a change of 0.42 eV, against a bar of 0.40 and 1.50 for predicting no change, once two partly finished cases are counted", "least_change_taken_as_resolved": "0.45 eV"}}, "failed": {"a barrier's change between two contacts on one III–V crystal": "an error in a change of 0.22 eV, against a bar of 0.40 and 0.17 for predicting no change", "a barrier's change between two nitrides or other such compounds on Si or Ge": "an error in a change of 0.36 eV, against a bar of 0.40 and 0.26 for predicting no change"}}, "notes": ["with one cell, the barrier is that of the arrangement found, and another search could give a different one", "every interface is clean and at 0 K; the search lets the outer 3 to 4 Å of each crystal mix, which for a reactive metal can take up most or all of the contact, as that may be only 11 Å thick", "the search is short and can miss the lowest arrangement, and the barriers have no image lowering or band bending", "the k-mesh is shifted to leave out the zone's centre, so states at a band's very edge aren't sampled; a negative barrier means that the Fermi level lies in the band, and its size is rough", "VASP supplied the band edges' small steps from the k-mesh to the true extrema, and the spin–orbit shift", "the two mixed elements' chemical potentials differ as the energies of formation of InP and AlP do, or as nearly as the contact allows", "InAlP₂ is an ordered crystal, which stands for the alloy with equal parts"], "caution": "Some of these results are doubtful; see the notes after them.", "electron_barrier_eV": 1.33, "hole_barrier_eV": 0.9, "hse06_band_gap_eV": 2.23, "interface_energy_J_per_m2": 0.63, "interface_energy_with_no_reservoir_J_per_m2": 1.25, "values_are": "means over the cells", "cells_without_a_result": 0, "barrier_standard_error_eV": 0.14, "barrier_standard_error_is": "from the 0.14 eV by which such a contact's cells usually scatter", "chemical_potentials_against_the_elements_eV": {"In": -0.36, "Al": -1.1, "P": -0.36, "Pt": -0.47, "Ge": -0.47}, "cells": [{"contact_face": "(001)", "contact_strains_percent": [1.8, -1.7], "area_angstrom2": 64.4, "formula": "Al16Ge30In22P32Pt36", "electron_barrier_eV": 1.33, "hole_barrier_eV": 0.9, "interface_energy_J_per_m2": 0.63, "k_mesh": [6, 2, 1], "largest_force_eV_per_angstrom": 0.094, "relaxation_settled": true, "thickest_mixed_layer_angstrom": 0.0, "contact_atoms": 66, "contact_atoms_over_3.6_angstrom_from_the_semiconductors": 50, "structure_from_the_learned_potential": {"lattice_angstrom": [[4.012, 4.012, 0.0], [-8.024, 8.024, 0.0], [1.983, -2.053, 42.612]], "species": ["Pt", "Pt", "Pt", "Ge", "Ge", "Ge", "Ge", "Ge", "Ge", "Pt", "Pt", "Pt", "Pt", "Pt", "Pt", "In", "In", "In", "In", "In", "P", "P", "P", "P", "Al", "Al", "Al", "Al", "P", "P", "P", "P", "In", "In", "In", "In", "P", "P", "P", "P", "Al", "Al", "Al", "Al", "P", "P", "P", "P", "In", "In", "In", "In", "P", "P", "P", "P", "Al", "Al", "Al", "Al", "P", "P", "P", "P", "In", "In", "In", "In", "P", "P", "P", "P", "Al", "Al", "Al", "Al", "P", "P", "P", "P", "In", "In", "In", "In", "In", "Pt", "Pt", "Pt", "Pt", "Pt", "Pt", "Ge", "Ge", "Ge", "Ge", "Ge", "Ge", "Pt", "Pt", "Pt", "Pt", "Pt", "Pt", "Ge", "Ge", "Ge", "Ge", "Ge", "Ge", "Pt", "Pt", "Pt", "Pt", "Pt", "Pt", "Ge", "Ge", "Ge", "Ge", "Ge", "Ge", "Pt", "Pt", "Pt", "Pt", "Pt", "Pt", "Ge", "Ge", "Ge", "Ge", "Ge", "Ge", "Pt", "Pt", "Pt"], "cartesian_positions_angstrom": [[-3.805, 5.767, -14.919], [-6.475, 8.452, -14.864], [-1.1, 3.113, -14.76], [-2.336, 9.888, -14.198], [3.097, 4.629, -14.02], [0.454, 7.327, -14.007], [-5.292, 9.615, -12.961], [0.094, 4.254, -12.844], [-2.726, 6.644, -12.868], [-5.17, 7.097, -12.396], [0.342, 1.763, -12.051], [-3.085, 8.952, -12.051], [-2.283, 4.266, -11.88], [-0.482, 6.505, -11.843], [2.308, 3.809, -11.799], [-4.747, 5.0, -10.688], [-7.236, 7.356, -10.673], [-1.985, 2.039, -10.231], [1.753, 2.408, -9.618], [-1.818, 5.701, -9.586], [-4.004, 10.123, -8.426], [-4.032, 5.937, -8.362], [0.23, 5.97, -8.211], [-0.23, 2.062, -8.186], [-4.003, 8.051, -7.134], [4.0, 4.016, -6.996], [0.018, 8.008, -6.981], [0.007, 4.017, -6.884], [-2.03, 8.015, -5.743], [-5.986, 8.034, -5.752], [2.033, 3.996, -5.648], [-2.02, 4.028, -5.648], [-2.006, 6.018, -4.14], [-2.006, 10.03, -4.14], [2.006, 2.006, -4.14], [2.006, 6.018, -4.14], [0.0, 6.018, -2.588], [-4.012, 6.018, -2.588], [-4.012, 10.03, -2.588], [0.0, 2.006, -2.588], [0.0, 8.024, -1.294], [-4.012, 8.024, -1.294], [0.0, 0.0, -1.294], [0.0, 4.012, -1.294], [-2.006, 8.024, 0.0], [-6.018, 8.024, 0.0], [2.006, 4.012, 0.0], [-2.006, 4.012, 0.0], [-2.006, 6.018, 1.552], [-2.006, 10.03, 1.552], [2.006, 2.006, 1.552], [2.006, 6.018, 1.552], [0.0, 6.018, 3.104], [-4.012, 6.018, 3.104], [-4.012, 10.03, 3.104], [0.0, 2.006, 3.104], [0.0, 8.024, 4.398], [-4.012, 8.024, 4.398], [0.0, 0.0, 4.398], [0.0, 4.012, 4.398], [-2.014, 8.03, 5.684], [-6.025, 8.055, 5.7], [2.013, 3.968, 5.704], [-1.997, 3.99, 5.682], [-2.009, 6.009, 7.215], [-2.062, 10.05, 7.223], [-1.951, 1.977, 7.227], [1.997, 1.998, 7.328], [0.033, 5.985, 8.714], [-4.048, 6.024, 8.715], [-3.999, 10.044, 8.886], [-0.02, 1.965, 8.899], [-0.002, 8.008, 9.958], [-3.985, 7.971, 10.087], [-0.007, 4.044, 10.098], [3.989, 3.99, 10.277], [-2.07, 4.237, 11.277], [-1.942, 7.766, 11.304], [-5.921, 8.012, 11.476], [1.902, 4.002, 11.539], [-5.681, 5.791, 12.693], [1.61, 6.274, 12.727], [-2.031, 5.976, 13.338], [0.68, 3.211, 13.786], [-4.999, 8.736, 13.802], [0.209, 5.701, 14.909], [-2.494, 8.491, 14.954], [-4.26, 6.275, 14.99], [3.092, 3.065, 15.168], [-1.753, 3.652, 15.153], [0.925, 1.143, 15.506], [-6.632, 6.724, 15.976], [-0.24, 7.915, 15.953], [2.421, 5.271, 16.073], [-0.612, 4.91, 17.131], [-3.31, 7.554, 17.123], [2.15, 2.317, 17.314], [-3.106, 5.093, 17.867], [-0.42, 2.444, 17.973], [-5.758, 7.798, 18.032], [-1.115, 7.104, 18.47], [-3.728, 9.746, 18.527], [1.555, 4.461, 18.55], [-2.588, 2.973, 19.196], [-5.227, 5.611, 19.197], [0.089, 0.268, 19.228], [-2.328, 5.875, 20.286], [-4.994, 8.56, 20.36], [0.32, 3.189, 20.34], [0.212, 5.732, 21.01], [-2.463, 8.404, 21.016], [2.871, 3.063, 21.03], [-1.82, 3.752, 21.617], [-4.468, 6.394, 21.609], [0.865, 1.062, 21.65], [-0.343, 7.853, 22.3], [-3.006, 10.544, 22.307], [2.339, 5.204, 22.313], [-0.556, 4.97, 23.416], [-3.239, 7.647, 23.412], [2.133, 2.306, 23.424], [-3.105, 5.107, 24.069], [-5.793, 7.794, 24.102], [-0.414, 2.42, 24.112], [-1.098, 7.118, 24.694], [-3.766, 9.78, 24.712], [1.584, 4.431, 24.708], [-2.579, 2.948, 25.367], [-5.231, 5.656, 25.383], [0.106, 0.282, 25.436], [-2.314, 5.888, 26.496], [-5.015, 8.568, 26.527], [0.368, 3.181, 26.528], [0.246, 5.689, 27.199], [-2.49, 8.428, 27.17], [2.887, 3.077, 27.25]]}, "structure_relaxed_in_r2scan": {"lattice_angstrom": [[4.012, 4.012, 0.0], [-8.024, 8.024, 0.0], [1.946, -2.065, 42.545]], "species": ["Pt", "Pt", "Pt", "Ge", "Ge", "Ge", "Ge", "Ge", "Ge", "Pt", "Pt", "Pt", "Pt", "Pt", "Pt", "In", "In", "In", "In", "In", "P", "P", "P", "P", "Al", "Al", "Al", "Al", "P", "P", "P", "P", "In", "In", "In", "In", "P", "P", "P", "P", "Al", "Al", "Al", "Al", "P", "P", "P", "P", "In", "In", "In", "In", "P", "P", "P", "P", "Al", "Al", "Al", "Al", "P", "P", "P", "P", "In", "In", "In", "In", "P", "P", "P", "P", "Al", "Al", "Al", "Al", "P", "P", "P", "P", "In", "In", "In", "In", "In", "Pt", "Pt", "Pt", "Pt", "Pt", "Pt", "Ge", "Ge", "Ge", "Ge", "Ge", "Ge", "Pt", "Pt", "Pt", "Pt", "Pt", "Pt", "Ge", "Ge", "Ge", "Ge", "Ge", "Ge", "Pt", "Pt", "Pt", "Pt", "Pt", "Pt", "Ge", "Ge", "Ge", "Ge", "Ge", "Ge", "Pt", "Pt", "Pt", "Pt", "Pt", "Pt", "Ge", "Ge", "Ge", "Ge", "Ge", "Ge", "Pt", "Pt", "Pt"], "cartesian_positions_angstrom": [[-3.747, 5.786, -14.858], [-6.454, 8.461, -14.82], [-1.067, 3.12, -14.716], [-2.326, 9.88, -14.217], [3.075, 4.593, -14.042], [0.442, 7.286, -14.042], [-5.342, 9.638, -12.943], [0.097, 4.297, -12.853], [-2.718, 6.644, -12.819], [-5.167, 7.068, -12.407], [0.281, 1.792, -12.107], [-3.139, 8.964, -12.085], [-2.308, 4.252, -11.91], [-0.481, 6.509, -11.847], [2.295, 3.83, -11.803], [-4.771, 4.996, -10.686], [-7.235, 7.397, -10.709], [-1.989, 2.021, -10.169], [1.752, 2.452, -9.621], [-1.811, 5.711, -9.599], [-3.987, 10.115, -8.458], [-4.031, 5.931, -8.375], [0.218, 5.953, -8.187], [-0.22, 2.058, -8.178], [-4.0, 8.051, -7.14], [4.007, 3.999, -7.0], [0.009, 8.004, -6.978], [0.004, 4.004, -6.866], [-2.036, 8.017, -5.739], [-5.982, 8.033, -5.752], [2.036, 3.994, -5.65], [-2.026, 4.025, -5.646], [-2.006, 6.018, -4.14], [-2.006, 10.03, -4.14], [2.006, 2.006, -4.14], [2.006, 6.018, -4.14], [0.0, 6.018, -2.588], [-4.012, 6.018, -2.588], [-4.012, 10.03, -2.588], [0.0, 2.006, -2.588], [0.0, 8.024, -1.294], [-4.012, 8.024, -1.294], [0.0, 0.0, -1.294], [0.0, 4.012, -1.294], [-2.006, 8.024, 0.0], [-6.018, 8.024, 0.0], [2.006, 4.012, 0.0], [-2.006, 4.012, 0.0], [-2.006, 6.018, 1.552], [-2.006, 10.03, 1.552], [2.006, 2.006, 1.552], [2.006, 6.018, 1.552], [0.0, 6.018, 3.104], [-4.012, 6.018, 3.104], [-4.012, 10.03, 3.104], [0.0, 2.006, 3.104], [0.0, 8.024, 4.398], [-4.012, 8.024, 4.398], [0.0, 0.0, 4.398], [0.0, 4.012, 4.398], [-2.012, 8.033, 5.69], [-6.024, 8.056, 5.707], [2.012, 3.974, 5.71], [-1.998, 3.994, 5.688], [-1.997, 6.011, 7.216], [-2.056, 10.051, 7.232], [-1.946, 1.98, 7.236], [2.002, 2.0, 7.334], [0.038, 5.983, 8.726], [-4.034, 6.033, 8.718], [-3.996, 10.053, 8.889], [-0.015, 1.966, 8.908], [0.013, 8.017, 9.946], [-3.979, 7.982, 10.09], [0.009, 4.039, 10.116], [3.991, 3.992, 10.29], [-2.066, 4.236, 11.286], [-1.922, 7.789, 11.29], [-5.914, 8.024, 11.501], [1.914, 3.992, 11.582], [-5.7, 5.798, 12.72], [1.556, 6.282, 12.74], [-2.009, 5.998, 13.285], [0.644, 3.222, 13.836], [-4.983, 8.775, 13.811], [0.191, 5.727, 14.932], [-2.485, 8.501, 14.979], [-4.234, 6.312, 15.027], [3.088, 3.133, 15.217], [-1.78, 3.727, 15.22], [0.97, 1.154, 15.536], [-6.619, 6.732, 15.943], [-0.271, 7.926, 15.984], [2.411, 5.341, 16.07], [-0.575, 4.949, 17.17], [-3.266, 7.583, 17.174], [2.166, 2.328, 17.35], [-3.108, 5.08, 17.85], [-0.427, 2.444, 17.95], [-5.778, 7.759, 17.991], [-1.134, 7.077, 18.575], [-3.789, 9.704, 18.622], [1.554, 4.426, 18.616], [-2.558, 2.991, 19.223], [-5.214, 5.626, 19.214], [0.125, 0.301, 19.257], [-2.366, 5.833, 20.304], [-5.04, 8.497, 20.368], [0.311, 3.154, 20.347], [0.223, 5.744, 20.983], [-2.45, 8.422, 20.995], [2.893, 3.079, 20.984], [-1.782, 3.742, 21.645], [-4.442, 6.401, 21.65], [0.899, 1.065, 21.692], [-0.373, 7.819, 22.291], [-3.048, 10.507, 22.304], [2.31, 5.158, 22.301], [-0.526, 5.005, 23.383], [-3.202, 7.671, 23.386], [2.162, 2.331, 23.396], [-3.119, 5.071, 23.993], [-5.798, 7.755, 24.039], [-0.432, 2.391, 24.035], [-1.121, 7.088, 24.706], [-3.786, 9.76, 24.707], [1.559, 4.409, 24.695], [-2.533, 2.982, 25.316], [-5.21, 5.659, 25.334], [0.134, 0.312, 25.38], [-2.362, 5.844, 26.426], [-5.053, 8.528, 26.46], [0.336, 3.159, 26.468], [0.271, 5.739, 27.069], [-2.473, 8.426, 27.064], [2.898, 3.091, 27.108]]}}], "notes_on_the_results": {"notes": ["the search could add or remove atoms at the chemical potentials given, as if from a reservoir, and the interface energy includes what that gained; had the two crystals been their only source, with pure elements left over or the alloy's proportions shifted, the same cells would give 1.25 J/m², or less if those elements reacted in turn", "along (001) this ordered alloy is a stack of pure planes, and the search tried only three of each face's four endings, so which parent compound's layer meets the contact, and a surplus of up to a plane, may come from that limit or from only a slight preference"]}, "run_times": ["structure search with the learned potential PET-MAD (136 atoms): 1,135 s on 16 vCPUs (AMD EPYC).", "r²SCAN relaxation in our DFT code (136 atoms): 150 s on 16 vCPUs (AMD EPYC).", "r²SCAN single point in our DFT code (136 atoms): 740 s on 16 vCPUs (AMD EPYC)."]}